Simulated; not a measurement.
{"formula": "Ba2CoSbO6", "space_group": "C2/m", "property": "Bader charges", "method": {"name": "r²SCAN+U (U = 2.3 eV on Co), with Bader's analysis of the density", "program": "our DFT code", "known_error": "In our tests on over 100 crystals, our DFT code's and VASP's mean charges of an element differed by 0.01 e in the median, and by about 0.3 e at most, in perchlorates, where our DFT code's match a calculation with all the electrons."}, "notes": ["Sites are numbered by element in the order of the structure's list, and are given only where an element's atoms differ by 0.05 e or more.", "A Bader charge is not an oxidation state: in a salt it's usually smaller, and in an alloy it also counts how the atoms share the space.", "Our own script averages the atoms' charges, and gives any maximum of the density on a bond between two like atoms of a non-metal or metalloid to those atoms.", "The values leave out spin–orbit coupling.", "The remaining notes are on the crystal's structure and ground state.", "In our tests on oxides, the gap in r²SCAN with a U missed measured ones by 0.5 eV on average, and was about as often too wide as too narrow.", "r²SCAN+U can choose the wrong magnetic order, or give one to a crystal that really has none."], "values": {"mean_charges_e": {"Ba": 1.62, "Co": 1.6, "Sb": 2.97, "O": -1.3}, "charges_of_unlike_sites_e": {"Co1": 1.8, "Co2": 1.41, "O1": -1.29, "O2": -1.28, "O3": -1.35, "O4": -1.28}, "mean_basin_volumes_Å3": {"Ba": 22.1, "Co": 7.5, "Sb": 8.8, "O": 12.9}}, "structure": {"cell": {"a": 9.926, "b": 5.833, "c": 10.168, "beta": 110.03}, "sites": [["Ba", "4i", 0.1295, 0, 0.396], ["Ba", "4i", 0.2921, 0, 0.8597], ["Co", "2a", 0, 0, 0], ["Co", "2d", 0, 0.5, 0.5], ["Sb", "4i", 0.4038, 0, 0.2288], ["O", "4i", 0.1916, 0, 0.1287], ["O", "4i", 0.3956, 0, 0.6302], ["O", "8j", 0.0584, 0.2552, 0.8845], ["O", "8j", 0.1207, 0.278, 0.6285]], "relaxed_in": "r²SCAN+U (U = 2.3 eV on Co)", "starting_structure": "a guess, made by putting other elements into another crystal's structure, and relaxing or resizing it with learned potentials"}, "ground_state": {"method": "r²SCAN+U", "program": "our DFT code", "energy_above_hull_meV_per_atom": 0, "magnetic_order": "antiferromagnetic"}, "notes_on_the_results": {"notes": ["The remaining notes are on the crystal's structure and ground state.", "In r²SCAN+U, a start with 1 of a cell's 2 Co atoms switched from high to low spin, beside the 1 that is at low spin in the ground state too, relaxes to about 500 meV per switched Co above the ground state.", "In r²SCAN+U, the closest state found with a higher spin on some of its Co lies 727 meV per such Co above the ground state. The balance between spin states depends strongly on the U, so the real crystal may be in another.", "Its competing phases had fewer starts in their searches, so one with Co may have a lower state too, which would raise the energy above the hull."]}, "run_times": {"this_property": ["Our DFT code, r²SCAN+U single point with Bader charges (40 atoms, 80 k-points, spin-polarised): 2.1 min on 16 vCPUs (Intel Xeon)."]}}